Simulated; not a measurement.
{"formula": "Ag3BSe4", "space_group": "Pmn2_1", "property": "band gap", "method": {"name": "HSE06, without phonons or spin–orbit coupling", "program": "dft", "known_error": "In our tests HSE06 closed several narrow gaps, of up to 0.3 eV, and an optical one of 0.75 eV. A zero can also be false where the real crystal has a lower symmetry."}, "notes": ["The calculation keeps the crystal's symmetry, so it could miss a gap that needs orbitals or charges to order, or atoms to pair."], "caution": "The crystal's structure or ground state is in some doubt; see the notes after the results.", "structure": {"cell": {"a": 7.643, "b": 6.665, "c": 6.967}, "sites": [["Ag", "2a", 0, 0.1007, 0], ["Ag", "4b", 0.2326, 0.6883, 0.0083], ["B", "2a", 0, 0.8197, 0.4682], ["Se", "2a", 0, 0.1097, 0.3718], ["Se", "2a", 0, 0.8034, 0.7618], ["Se", "4b", 0.2261, 0.6826, 0.3768]], "relaxed_in": "r²SCAN", "starting_structure": "a calculated one from the Alexandria database"}, "values": {"band_gap_eV": 0.0}, "ground_state": {"method": "r²SCAN", "program": "dft", "energy_above_hull_meV_per_atom": 86, "band_gap_eV": 0.0, "magnetic_order": "none"}, "notes_on_the_results": {"notes": ["The remaining notes are on the crystal's structure and ground state.", "Started from a learned potential's guess instead, DFT relaxes the crystal into another form, with space group Pmn2_1 and 21.83 Å³ per atom, which is 4 meV per atom lower."]}, "run_times": {"this_property": ["HSE06 single point with band energies (16 atoms, 54 k-points, bands at 11 k-points): 1.7 min on 16 vCPUs (AMD EPYC).", "HSE06 single point (16 atoms, 54 k-points): 52 s on 16 vCPUs (AMD EPYC).", "Together these used 41 vCPU-minutes."]}}